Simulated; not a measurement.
{"step": "CCHCHCHCHCC* → CCCHCHCHCC* + H*", "face": "Mo(110)", "about": "Part of a network of reactions for the thermal atomic layer deposition of Mo on itself. The slab was cut from the crystal at rev-vdW-DF2's lattice (a = 3.149 Å), and is 6.7 Å thick, with its lowest 50% of atoms held. In rev-vdW-DF2's tests of this slab with Cl, CO and an adatom, a finer k-mesh than the energies' moved an energy of adsorption by up to 0.03 eV (1.5%), a wider cell (where the site was the same) by 0.02 eV (0.8%), and more held layers by 0.02 eV (0.9%), where the percentages are of those energies' mean size. ", "method": "Plane-wave PAW DFT in our DFT code. rev-vdW-DF2 made the structures and vibrations, from starts that learned potentials proposed, and r²SCAN+rVV10, optB88-vdW and RPBE are single points on those structures. optB88-vdW is close kin to rev-vdW-DF2, so their agreement shows little, and RPBE has no dispersion, so it binds large fragments too weakly. A star marks what is adsorbed. Each fragment is alone in its cell on a clean face, where a film that grows is crowded and rough. Energies are electronic, with no zero-point energy unless they say so. The slab is Mo64, with its lowest 32 atoms held, in a cell of 1.12 nm² by 22.5 Å, with a dipole correction. Its k-mesh is 2×2 shifted for structures and 3×3 for energies, which are extrapolated from a Gaussian smearing of 0.2 eV. Each energy had a search for lower electronic states. rev-vdW-DF2's also tested for a magnet, and the other methods have spin only where it found one. Wavenumbers are with the slab held still, so by the reduced mass the stretch of a bond to one of its atoms is too low, by up to about half where that atom is much the lighter. Reactants and products are each at their lowest found, and apart, from runs that aren't among those timed here. Atoms count as bonded within 1.22 times the sum of their covalent radii plus 0.1 Å, and hollows of different stacking aren't told apart.", "search": "The learned potential PET-MAD began 18 scans and 40 guesses with the bonds half made, and refined the lowest, which it also tried at 24 other places. Another learned potential climbed from 32 copies of the lowest tops. DFT tried 3 of the lowest paths, and a lower one may exist. Moves between sites and conformers are taken to be faster than the step. One calculator jumped between all these structures, which is the likely cause of any warning on its trajectory's energy.", "known_errors": ["Against 15 barriers of small molecules on Ru, Rh, Ir and NiAl, derived from measurements (three are those of functionals that match molecular beams, one of them RPBE), the mean absolute error was 0.41 eV (46% of the mean size) in rev-vdW-DF2, 0.50 (55%) in r²SCAN+rVV10, 0.35 (39%) in optB88-vdW and 0.16 (18%) in RPBE. On average rev-vdW-DF2 put the 7 from the gas 0.56 eV (77%) too low, the 5 splittings on the surface 0.29 eV (31%) too low and the 3 recombinations 0.28 eV (22%) too high. In rev-vdW-DF2, 29 differences between them of over 0.2 eV (0.87 on average) were 58% off, and 86% had the right sign. So rev-vdW-DF2 missed our pass mark (0.2 eV and 25%, with differences under 50% off and 85% right in sign). RPBE met it. Trends between faces are barely tested. No measured case had a halogen, a precursor or a large ligand, or was on Mo or a silicide.", "A random 162 steps were searched again on PET-MAD alone, about three times as hard and from another seed. In rev-vdW-DF2 its top was over 0.1 eV lower (about 14% of a typical barrier) in 24, and that much higher in 11. Only 10 of the lower ones were converged saddles that lead to the products, and those were at most 0.5 eV lower.", "As a test of the program alone, VASP made r²SCAN+rVV10 single points on the same structures for 1099 steps of smaller fragments without spin. Its barriers differed from our DFT code's by a mean 0.004 eV (0.6% of their mean size), and by at most 0.03."], "outcome": "The top is a saddle that was converged on DFT's forces, with a negative curvature along its mode. DFT relaxations from its two sides gave the structures before and after it. Those could stop at 0.05 eV/Å, so either may be a shelf and no true minimum.", "top_above_the_reactants_eV": {"rev-vdW-DF2": 0.94, "r²SCAN+rVV10": 0.97, "optB88-vdW": 1.02, "RPBE": 1.0, "range": "0.08 eV, 8% of their mean size (0.08 eV without RPBE)"}, "reaction_energy_eV": {"rev-vdW-DF2": -0.21, "r²SCAN+rVV10": -0.22, "optB88-vdW": -0.16, "RPBE": -0.16, "range": "0.06 eV, 32% of their mean size (0.06 eV without RPBE)", "signs": "agree"}, "rates": {"about": "By transition-state theory, at kT/h over the highest in free energy of the top and the two sides, with no tunnelling, diffusion or count of equivalent paths. Where two fragments meet, a constant is per site, and is to be multiplied by both coverages. The adsorbate's atoms vibrate harmonically on a rigid slab, with imaginary modes and those under 50 cm⁻¹ raised to that, which understates the entropy of what is loosely bound.", "°C": [200, 300, 400], "forward": {"rev-vdW-DF2_zero_point_change_to_the_top_eV": -0.18, "rev-vdW-DF2_prefactor_over_the_top_at_300_°C_per_s": "9.3e+12", "log10_rate_constant_per_s": {"rev-vdW-DF2": [4.8, 6.3, 7.3], "r²SCAN+rVV10": [4.5, 6.0, 7.1], "optB88-vdW": [4.0, 5.6, 6.8], "RPBE": [4.2, 5.8, 6.9], "range": [0.8, 0.7, 0.5], "range_without_RPBE": [0.8, 0.7, 0.5]}}, "backward": {"rev-vdW-DF2_zero_point_change_to_the_top_eV": -0.05, "rev-vdW-DF2_prefactor_over_the_top_at_300_°C_per_s": "8.1e+12", "log10_rate_constant_per_s": {"rev-vdW-DF2": [1.1, 3.2, 4.7], "r²SCAN+rVV10": [0.7, 2.9, 4.4], "optB88-vdW": [0.9, 3.1, 4.6], "RPBE": [1.0, 3.2, 4.6], "range": [0.4, 0.3, 0.3], "range_without_RPBE": [0.4, 0.3, 0.3]}}}, "in_rev-vdW-DF2": {"apart": {"CCHCHCHCHCC*": "C to 3 Mo (×3); C to 1 Mo (×3); C to 2 Mo", "CCCHCHCHCC*": "C to 3 Mo (×4); C to 1 Mo (×2)", "H*": "H to 3 Mo"}, "along_the_path": {"before": {"eV_against_the_top_on_the_structures_mesh": -0.61, "parting_C9–H10_Å": 1.1, "bonded": "C to 3 Mo (×3); C to 1 Mo (×4)"}, "top": {"eV_against_the_top_on_the_structures_mesh": 0.0, "parting_C9–H10_Å": 1.53, "bonded": "C to 3 Mo (×3); C to 1 Mo (×2); C to 2 Mo (×2); H to 1 Mo"}, "after": {"eV_against_the_top_on_the_structures_mesh": -0.54, "parting_C9–H10_Å": 2.42, "bonded": "C to 3 Mo (×3); C to 1 Mo (×2); C to 2 Mo (×2); H to 3 Mo"}}, "at_the_top": {"bonds_to_the_slab_Å": {"C1–Mo(s)": [2.07, 2.2, 2.2], "C2–Mo(s)": [2.22, 2.25, 2.51], "C3–Mo(s)": [2.26], "C5–Mo(s)": [2.44, 2.67], "C7–Mo(s)": [2.31], "C9–Mo(s)": [2.23, 2.3], "H10–Mo(s)": [1.88], "C11–Mo(s)": [2.01, 2.25, 2.31]}, "own_bonds_Å": {"C1–C2": 1.38, "C2–C3": 1.43, "C3–C5": 1.46, "C5–C7": 1.47, "C7–C9": 1.43, "C9–C11": 1.37}, "bader_charge_e": -2.71, "bader_charges_e": {"C1": -0.72, "C2": -0.52, "C3": -0.1, "C5": -0.21, "C7": -0.11, "C9": -0.34, "C11": -0.72}, "work_function_eV": {"clean": 4.84, "with_it": 4.55}, "d_band_centre_of_the_bonded_atoms_when_clean_eV": -0.21, "largest_move_of_a_slab_atom_Å": 0.22, "wavenumbers_cm-1": "1016i 193 207 239 289 297 374 391 392 408 439 479 516 551 586 631 672 692 734 801 879 997 1074 1147 1233 1262 1335 1400 1456 1491 2936 3015 3048", "structure_Å": "C1 0.00 0.00 1.41; C2 0.97 -0.96 1.62; C3 2.03 -1.61 2.32; H4 2.74 -1.03 2.93; C5 2.23 -3.05 2.16; H6 3.17 -3.43 2.59; C7 1.05 -3.92 2.22; H8 0.18 -3.54 2.76; C9 0.98 -5.30 1.87; H10 2.38 -5.82 1.55; C11 -0.15 -5.95 1.42; Mo(s) -0.46 -1.66 0.04; Mo(s) -1.34 0.95 0.16; Mo(s) 1.45 0.92 0.03; Mo(s) 2.39 -1.75 0.10; Mo(s) 3.33 -4.23 0.03; Mo(s) 0.41 -4.19 0.02; Mo(s) 1.53 -6.76 0.17; Mo(s) -1.32 -6.83 0.04"}}, "run_times": ["a search for a fragment's poses with the learned potential PET-MAD (75 atoms): 186 s on 16 vCPUs (AMD EPYC).", "a search for a step's saddles with the learned potential PET-MAD (75 atoms): 310 s on 16 vCPUs (AMD EPYC).", "rev-vdW-DF2 search for a saddle and its ends in our DFT code, with the learned potential PET-MAD choosing the steps (75 atoms): 868 s on 16 vCPUs (AMD EPYC).", "rev-vdW-DF2 relaxation of a slab in our DFT code (64 atoms): 29 s on 16 vCPUs (AMD EPYC).", "rev-vdW-DF2 single point on a slab in our DFT code, with a search for lower electronic states, 3 runs (64 to 75 atoms): 19 to 389 s each on 16 vCPUs (AMD EPYC).", "r²SCAN+rVV10 single point on a slab in our DFT code, with a search for lower electronic states, 2 runs (64 to 75 atoms): 123 to 181 s each on 16 vCPUs (AMD EPYC).", "optB88-vdW single point on a slab in our DFT code, with a search for lower electronic states, 2 runs (64 to 75 atoms): 37 to 73 s each on 16 vCPUs (AMD EPYC).", "RPBE single point on a slab in our DFT code, with a search for lower electronic states, 2 runs (64 to 75 atoms): 32 to 48 s each on 16 vCPUs (AMD EPYC).", "searches for saddles and their ends with a learned potential, and not DFT (75 atoms): 17 s on one shared H100.", "rev-vdW-DF2 force constants of an adsorbate by finite differences in our DFT code, 2 runs (75 atoms): 606 to 638 s each on 16 vCPUs (AMD EPYC)."]}